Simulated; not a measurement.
{"formula": "La2RuZn6", "space_group": "C2/m", "property": "plasma frequency and Fermi velocity", "method": {"name": "r²SCAN", "program": "The DFT code and BoltzTraP2 26.3.1", "known_error": "In our tests on 28 metals, its plasma frequencies missed the measured ones by 13% in the median and were mostly too high, most of all in the magnets Fe and FeSn, at 1.7 and 2.6 times the measured."}, "notes": ["BoltzTraP2 interpolated the bands from 902 irreducible k-points. The sums over the Fermi surface are at 300 K, without spin–orbit coupling. The plasma frequency is Drude's, unscreened. All electrons are taken to have one mean free path λ, which isn't calculated. Correlations that make electrons heavier are left out."], "caution": "The crystal's structure or ground state is in some doubt; see the notes after the results.", "values": {"plasma_frequency_eV": 2.94, "rms_fermi_velocity_1e5_m_per_s": 4.21, "resistivity_times_mean_free_path_1e-16_ohm_m2": 26.4, "lowest_plasma_frequency_eV": 2.7, "highest_plasma_frequency_eV": 3.29, "resistivity_times_mean_free_path_along_best_axis_1e-16_ohm_m2": 22.7, "resistivity_times_mean_free_path_along_worst_axis_1e-16_ohm_m2": 29.6}, "structure": {"cell": {"a": 10.308, "b": 6.394, "c": 5.361, "beta": 99.26}, "sites": [["La", "4i", 0.3017, 0, 0.17], ["Ru", "2a", 0, 0, 0], ["Zn", "4i", 0.1277, 0, 0.6247], ["Zn", "8j", 0.0758, 0.2995, 0.2984]], "relaxed_in": "r²SCAN", "starting_structure": "a calculated one from the Alexandria database"}, "ground_state": {"method": "r²SCAN", "program": "dft", "energy_above_hull_meV_per_atom": 84, "magnetic_order": "none"}, "notes_on_the_results": {"notes": ["The plasma frequency is 3.29 eV at 5° from a, 2.79 along b and 2.70 at 5° from the normal to the ab plane, with a root mean square of 2.94. On their own k-mesh, these sums have 0.36 states per eV and atom at the Fermi level.", "The resistivity times λ is 22.7 × 10⁻¹⁶ Ω m² at 7° from a, 28.0 along b and 29.6 at 7° from the normal to the ab plane, with a harmonic mean of 26.4.", "The remaining notes are on the crystal's structure and ground state.", "Started from a learned potential's guess instead, DFT relaxes the crystal into another form, with space group C2/m and 18.62 Å³ per atom, which is 8 meV per atom lower, and which the energy above the hull doesn't count."]}, "run_times": {"this_property": ["r²SCAN single point with band energies, 5 runs (9 atoms, 288 k-points): from 14 s (bands at 121 k-points) to 25 s (bands at 902 k-points) on 16 vCPUs (AMD EPYC), summing to 90 s.", "BoltzTraP2, band interpolation and Boltzmann transport, 3 runs (9 atoms, 4 bands): from 3 s (121 irreducible k-points) to 5 s (902 irreducible k-points) on 4 vCPUs (AMD EPYC), summing to 11 s.", "Together these used 25 vCPU-minutes."]}}